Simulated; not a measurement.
{"material": "Rh on InAlP₂(001)", "family": "semiconductors under one contact", "design": {"semiconductor": "InAlP2", "face": "(001)", "contact": "Rh"}, "name": "Rh on InAlP₂(001)", "semiconductor": "InAlP2", "semiconductor_face": "(001)", "contact": "Rh", "contact_structure": "fcc", "contact_space_group": "Fm-3m", "spin": "none, so any magnetic order is left out", "terminating_element": null, "segregated_element": null, "method": "Periodic cells of alternating semiconductor and contact, each with two interfaces and its own orientation of the contact, which takes the strain. The learned potential PET-MAD chose each cell's endings and arrangement. Our DFT code then relaxed all but the semiconductor's middle in r²SCAN (PAW, 480 eV). A barrier joins r²SCAN's Fermi level to the bulk's HSE06 band edges through the electrostatic potential in that middle, with spin–orbit coupling in the valence edge. It and the interface energy are means of the cell's two interfaces. The interface energy is against the bulk semiconductor and the strained contact, whose strain energy is the learned potential's, at the chemical potentials given, which are in the middle of any range that is left free, and against the pure element for any added atoms. That with no reservoir has each cell at the potentials that favour it least, of those that the two crystals allow with the difference between the two mixed elements held as given. A relaxation has settled once its forces are under 0.12 eV/Å and the next step promises under 0.03 eV, or once they are under 0.35 eV/Å and two steps have gained under 0.03 eV.", "check_against_measurements": {"summary": "The calculated electron barriers were compared with 84 published values, for cleanly laid metals and a few silicides on 16 semiconductors, and their difference between two semiconductors under one contact was 0.42 eV off (root mean square), or 0.38 eV without two partly finished cases. Diamond, SiC, GaN and ZnO were then set aside, as their barriers had been 0.6 to 1.2 eV off in separate checks of changing the contact, and on the other eleven it was 0.30 eV off, against 0.58 eV for predicting none, with barriers that were 0.16 eV too low on average, and nearly 0.4 eV on ZnS, ZnTe and CdTe. The difference between two contacts on one III–V crystal was worse than predicting none, and so was that between two nitrides or other such compounds on Si or Ge. On Ge, counting a later comparison, six of the seven contacts that were calculated under 0.35 eV measure 0.49 to 0.60. The ordered alloys, InAs, GaSb, AlSb, AlP, BP, BAs, BeTe, CdSe, the polar faces of CdS, compound contacts on any of these but Si and Ge, hole barriers, interface energies and the effect of changing the face are unchecked.", "properties": {"electron barrier": {"bar": "missed, with an error in a change of 0.42 eV, against a bar of 0.40 and 1.50 for predicting no change, once two partly finished cases are counted", "least_change_taken_as_resolved": "0.45 eV"}}, "failed": {"a barrier's change between two contacts on one III–V crystal": "an error in a change of 0.22 eV, against a bar of 0.40 and 0.17 for predicting no change", "a barrier's change between two nitrides or other such compounds on Si or Ge": "an error in a change of 0.36 eV, against a bar of 0.40 and 0.26 for predicting no change"}}, "notes": ["every interface is clean and at 0 K; the search lets the outer 3 to 4 Å of each crystal mix, which for a reactive metal can take up most or all of the contact, as that may be only 11 Å thick", "the search is short and can miss the lowest arrangement, and the barriers have no image lowering or band bending", "the k-mesh is shifted to leave out the zone's centre, so states at a band's very edge aren't sampled; a negative barrier means that the Fermi level lies in the band, and its size is rough", "VASP supplied the band edges' small steps from the k-mesh to the true extrema, and the spin–orbit shift", "the two mixed elements' chemical potentials differ as the energies of formation of InP and AlP do, or as nearly as the contact allows", "InAlP₂ is an ordered crystal, which stands for the alloy with equal parts"], "caution": "Some of these results are doubtful; see the notes after them.", "electron_barrier_eV": 1.1, "hole_barrier_eV": 1.13, "hse06_band_gap_eV": 2.23, "interface_energy_J_per_m2": -1.0, "interface_energy_with_no_reservoir_J_per_m2": -0.76, "values_are": "means over the cells", "cells_without_a_result": 0, "barrier_standard_error_eV": 0.12, "barrier_standard_error_is": "from the difference between a cell's two interfaces", "chemical_potentials_against_the_elements_eV": {"In": -0.36, "Al": -1.1, "P": -0.36, "Rh": 0.0}, "cells": [{"contact_face": "(110)", "contact_strains_percent": [5.6, -0.5], "area_angstrom2": 64.4, "formula": "Al16In16P38Rh54", "electron_barrier_eV": 0.9, "hole_barrier_eV": 1.33, "interface_energy_J_per_m2": -1.19, "depth_of_the_deepest_atom_whose_bonding_differs_from_the_bulks_angstrom": 5.6, "k_mesh": [4, 4, 1], "largest_force_eV_per_angstrom": 0.105, "relaxation_settled": true, "thickest_mixed_layer_angstrom": 4.8, "contact_atoms": 54, "contact_atoms_over_3.6_angstrom_from_the_semiconductors": 13, "structure_from_the_learned_potential": {"lattice_angstrom": [[8.024, 0.0, 0.0], [0.0, 8.024, 0.0], [3.532, 3.451, 34.587]], "species": ["Rh", "Rh", "Rh", "Rh", "Rh", "Rh", "P", "P", "Rh", "In", "Rh", "P", "Rh", "P", "Rh", "Rh", "Rh", "In", "P", "Rh", "In", "In", "P", "P", "P", "P", "Rh", "Al", "Al", "Al", "Al", "P", "P", "P", "P", "In", "In", "In", "In", "P", "P", "P", "P", "Al", "Al", "Al", "Al", "P", "P", "P", "P", "In", "In", "In", "In", "P", "P", "P", "P", "Al", "Al", "Al", "Al", "P", "P", "P", "P", "In", "In", "In", "In", "P", "P", "P", "P", "Al", "Al", "Rh", "Rh", "Rh", "Rh", "Al", "Rh", "Rh", "P", "Rh", "Rh", "Rh", "P", "P", "Rh", "Al", "P", "P", "Rh", "Rh", "Rh", "Rh", "Rh", "Rh", "Rh", "Rh", "Rh", "Rh", "Rh", "Rh", "Rh", "Rh", "Rh", "Rh", "Rh", "Rh", "Rh", "Rh", "Rh", "Rh", "Rh", "Rh", "Rh", "Rh", "Rh", "Rh", "Rh", "Rh"], "cartesian_positions_angstrom": [[4.497, 7.95, -13.862], [4.544, 2.653, -13.796], [4.57, 5.306, -13.867], [0.355, 7.863, -13.782], [0.47, 5.186, -13.743], [0.492, 2.51, -13.289], [2.698, 2.047, -12.706], [6.712, 1.072, -12.736], [2.633, 4.275, -12.406], [6.443, 3.994, -12.262], [6.416, 6.822, -12.212], [4.065, 6.468, -11.994], [2.386, 7.909, -12.067], [0.638, 6.38, -11.865], [4.777, 1.13, -11.488], [4.679, 4.989, -10.419], [7.163, 1.898, -10.502], [1.028, 3.67, -10.421], [5.017, 2.729, -9.87], [1.973, 6.032, -9.936], [6.209, 7.014, -9.532], [1.879, 0.644, -9.622], [3.752, 5.775, -8.434], [0.246, 5.997, -8.364], [0.048, 1.963, -8.256], [3.643, 2.005, -8.255], [5.882, 1.27, -8.122], [4.078, 7.78, -7.13], [-0.029, 4.054, -7.025], [0.104, 7.901, -6.966], [3.838, 3.983, -6.922], [6.067, 0.037, -5.766], [5.955, 4.009, -5.745], [2.131, -0.004, -5.702], [1.89, 4.013, -5.616], [6.018, 6.018, -4.14], [6.018, 2.006, -4.14], [2.006, 6.018, -4.14], [2.006, 2.006, -4.14], [0.0, 6.018, -2.588], [0.0, 2.006, -2.588], [4.012, 6.018, -2.588], [4.012, 2.006, -2.588], [0.0, 0.0, -1.294], [8.024, 4.012, -1.294], [4.012, 8.024, -1.294], [4.012, 4.012, -1.294], [6.018, 0.0, 0.0], [6.018, 4.012, 0.0], [2.006, 0.0, 0.0], [2.006, 4.012, 0.0], [6.018, 6.018, 1.552], [6.018, 2.006, 1.552], [2.006, 6.018, 1.552], [2.006, 2.006, 1.552], [0.0, 6.018, 3.104], [0.0, 2.006, 3.104], [4.012, 6.018, 3.104], [4.012, 2.006, 3.104], [0.0, 0.0, 4.398], [8.024, 4.012, 4.398], [4.012, 8.024, 4.398], [4.012, 4.012, 4.398], [6.037, 0.072, 5.706], [6.031, 3.906, 5.699], [1.985, 0.048, 5.704], [1.995, 4.004, 5.671], [6.069, 6.003, 7.085], [1.936, 6.032, 7.174], [1.941, 2.051, 7.289], [6.078, 1.991, 7.438], [4.04, 5.816, 8.715], [3.938, 2.035, 8.788], [7.953, 5.645, 8.899], [0.091, 2.086, 9.041], [4.123, 7.942, 9.821], [7.952, 7.854, 9.92], [4.286, 3.962, 9.958], [1.994, 6.078, 10.071], [5.983, 6.272, 10.15], [7.645, 3.963, 10.441], [2.089, 3.672, 11.0], [3.603, 1.733, 11.345], [0.756, 1.629, 11.394], [5.756, 2.93, 11.467], [6.17, 0.709, 11.558], [3.976, 7.043, 12.101], [0.003, 6.63, 12.146], [5.868, 5.807, 12.433], [2.148, 5.808, 12.425], [4.166, 4.242, 12.701], [7.99, 3.636, 12.985], [7.96, 0.681, 13.28], [3.929, 0.924, 13.408], [5.95, 2.155, 13.874], [1.973, 2.075, 13.88], [5.999, 7.451, 14.062], [1.99, 7.428, 14.049], [1.954, 4.665, 14.286], [6.127, 4.753, 14.396], [4.012, 6.016, 15.635], [0.027, 6.05, 15.596], [4.016, 0.658, 15.591], [0.004, 0.728, 15.496], [4.008, 3.42, 15.49], [0.014, 3.396, 15.555], [2.01, 7.403, 16.813], [6.033, 7.407, 16.827], [2.018, 2.07, 16.783], [6.017, 2.085, 16.79], [2.007, 4.729, 16.881], [6.035, 4.769, 16.97], [0.005, 0.734, 18.138], [4.052, 0.752, 18.226], [-0.018, 3.404, 18.164], [4.031, 3.4, 18.139], [0.026, 6.099, 18.178], [4.025, 6.086, 18.26], [6.024, 2.032, 19.441], [2.003, 2.043, 19.388], [5.93, 4.673, 19.648], [2.025, 4.799, 19.578], [6.017, 7.428, 19.491], [2.044, 7.454, 19.412]]}, "structure_relaxed_in_r2scan": {"lattice_angstrom": [[8.024, 0.0, 0.0], [0.0, 8.024, 0.0], [3.539, 3.449, 34.627]], "species": ["Rh", "Rh", "Rh", "Rh", "Rh", "Rh", "P", "P", "Rh", "In", "Rh", "P", "Rh", "P", "Rh", "Rh", "Rh", "In", "P", "Rh", "In", "In", "P", "P", "P", "P", "Rh", "Al", "Al", "Al", "Al", "P", "P", "P", "P", "In", "In", "In", "In", "P", "P", "P", "P", "Al", "Al", "Al", "Al", "P", "P", "P", "P", "In", "In", "In", "In", "P", "P", "P", "P", "Al", "Al", "Al", "Al", "P", "P", "P", "P", "In", "In", "In", "In", "P", "P", "P", "P", "Al", "Al", "Rh", "Rh", "Rh", "Rh", "Al", "Rh", "Rh", "P", "Rh", "Rh", "Rh", "P", "P", "Rh", "Al", "P", "P", "Rh", "Rh", "Rh", "Rh", "Rh", "Rh", "Rh", "Rh", "Rh", "Rh", "Rh", "Rh", "Rh", "Rh", "Rh", "Rh", "Rh", "Rh", "Rh", "Rh", "Rh", "Rh", "Rh", "Rh", "Rh", "Rh", "Rh", "Rh", "Rh", "Rh"], "cartesian_positions_angstrom": [[4.464, 7.967, -13.908], [4.499, 2.662, -13.819], [4.526, 5.328, -13.817], [0.397, 7.933, -13.818], [0.477, 5.269, -13.77], [0.452, 2.598, -13.464], [2.613, 1.967, -12.83], [6.76, 1.104, -12.77], [2.578, 4.177, -12.47], [6.448, 4.034, -12.308], [6.467, 6.822, -12.258], [4.126, 6.606, -11.993], [2.366, 7.916, -12.006], [0.664, 6.403, -11.858], [4.828, 1.079, -11.546], [4.608, 4.973, -10.526], [7.093, 1.926, -10.457], [1.094, 3.589, -10.428], [4.957, 2.691, -9.924], [1.917, 5.989, -9.932], [6.204, 6.973, -9.595], [1.98, 0.6, -9.546], [3.742, 5.748, -8.473], [0.203, 5.974, -8.351], [0.05, 1.948, -8.315], [3.703, 1.996, -8.234], [5.896, 1.161, -8.045], [4.075, 7.737, -7.124], [-0.034, 4.02, -7.032], [0.114, 7.879, -6.964], [3.871, 3.982, -6.923], [6.086, 0.041, -5.752], [5.962, 4.008, -5.73], [2.135, -0.01, -5.702], [1.902, 4.01, -5.636], [6.018, 6.018, -4.14], [6.018, 2.006, -4.14], [2.006, 6.018, -4.14], [2.006, 2.006, -4.14], [0.0, 6.018, -2.588], [0.0, 2.006, -2.588], [4.012, 6.018, -2.588], [4.012, 2.006, -2.588], [0.0, 0.0, -1.294], [8.024, 4.012, -1.294], [4.012, 8.024, -1.294], [4.012, 4.012, -1.294], [6.018, 0.0, 0.0], [6.018, 4.012, 0.0], [2.006, 0.0, 0.0], [2.006, 4.012, 0.0], [6.018, 6.018, 1.552], [6.018, 2.006, 1.552], [2.006, 6.018, 1.552], [2.006, 2.006, 1.552], [0.0, 6.018, 3.104], [0.0, 2.006, 3.104], [4.012, 6.018, 3.104], [4.012, 2.006, 3.104], [0.0, 0.0, 4.398], [8.024, 4.012, 4.398], [4.012, 8.024, 4.398], [4.012, 4.012, 4.398], [6.036, 0.092, 5.723], [6.032, 3.924, 5.698], [1.985, 0.035, 5.696], [1.996, 4.026, 5.684], [6.042, 6.017, 7.096], [1.927, 6.05, 7.212], [1.9, 2.046, 7.251], [6.072, 2.034, 7.462], [4.03, 5.772, 8.676], [3.892, 1.969, 8.746], [7.94, 5.591, 8.851], [0.096, 2.039, 9.031], [4.164, 7.916, 9.81], [7.922, 7.834, 9.946], [4.373, 3.897, 9.879], [1.927, 6.098, 10.1], [5.994, 6.241, 10.175], [7.668, 3.94, 10.442], [2.138, 3.64, 10.86], [3.622, 1.701, 11.341], [0.78, 1.606, 11.394], [5.77, 2.891, 11.453], [6.186, 0.678, 11.596], [3.974, 7.038, 12.096], [0.023, 6.63, 12.183], [5.865, 5.792, 12.426], [2.17, 5.764, 12.399], [4.117, 4.244, 12.611], [8.023, 3.644, 12.988], [7.974, 0.676, 13.303], [3.867, 0.907, 13.411], [5.951, 2.125, 13.879], [1.945, 2.106, 13.924], [6.015, 7.442, 14.085], [1.983, 7.445, 14.044], [1.984, 4.721, 14.308], [6.092, 4.753, 14.358], [4.017, 6.048, 15.604], [0.016, 6.076, 15.572], [4.024, 0.7, 15.576], [-0.008, 0.761, 15.516], [4.006, 3.456, 15.491], [0.01, 3.445, 15.529], [2.014, 7.436, 16.837], [6.032, 7.434, 16.849], [2.011, 2.077, 16.822], [6.025, 2.098, 16.8], [2.012, 4.745, 16.893], [6.031, 4.779, 16.921], [0.011, 0.74, 18.187], [4.037, 0.761, 18.202], [-0.008, 3.415, 18.169], [4.029, 3.418, 18.144], [0.02, 6.104, 18.174], [4.015, 6.11, 18.224], [6.006, 2.06, 19.476], [2.014, 2.07, 19.446], [5.956, 4.714, 19.57], [2.009, 4.799, 19.583], [6.013, 7.461, 19.496], [2.031, 7.464, 19.468]]}}, {"contact_face": "(100)", "contact_strains_percent": [-0.5, -0.5], "area_angstrom2": 64.4, "formula": "Al16In16P37Rh60", "electron_barrier_eV": 1.18, "hole_barrier_eV": 1.05, "interface_energy_J_per_m2": -0.84, "rough_electron_barriers_at_the_semiconductors_upper_and_lower_faces_from_the_field_in_its_middle_eV": [0.87, 1.5], "depth_of_the_deepest_atom_whose_bonding_differs_from_the_bulks_angstrom": 3.9, "k_mesh": [4, 4, 1], "largest_force_eV_per_angstrom": 0.1, "relaxation_settled": true, "thickest_mixed_layer_angstrom": 3.0, "contact_atoms": 60, "contact_atoms_over_3.6_angstrom_from_the_semiconductors": 21, "structure_from_the_learned_potential": {"lattice_angstrom": [[8.024, 0.0, 0.0], [0.0, 8.024, 0.0], [0.679, -2.234, 36.034]], "species": ["Rh", "Rh", "Rh", "Rh", "Rh", "Rh", "Rh", "Rh", "Rh", "P", "P", "P", "P", "P", "Rh", "Rh", "Rh", "Rh", "Rh", "Rh", "Rh", "Rh", "In", "In", "In", "In", "P", "P", "P", "P", "Al", "Al", "Al", "Al", "P", "P", "P", "P", "In", "In", "In", "In", "P", "P", "P", "P", "Al", "Al", "Al", "Al", "P", "P", "P", "P", "In", "In", "In", "In", "P", "P", "P", "P", "Al", "Al", "Al", "Al", "P", "P", "P", "P", "In", "In", "In", "In", "P", "P", "P", "P", "Rh", "Al", "Rh", "Al", "Rh", "Al", "Rh", "Rh", "Rh", "Rh", "P", "Al", "P", "P", "P", "Rh", "Rh", "Rh", "Rh", "Rh", "Rh", "Rh", "Rh", "Rh", "Rh", "Rh", "Rh", "Rh", "Rh", "Rh", "Rh", "Rh", "Rh", "Rh", "Rh", "Rh", "Rh", "Rh", "Rh", "Rh", "Rh", "Rh", "Rh", "Rh", "Rh", "Rh", "Rh", "Rh", "Rh", "Rh", "Rh"], "cartesian_positions_angstrom": [[4.395, 1.467, -14.84], [7.061, 4.169, -14.814], [1.81, 6.94, -14.599], [7.164, 6.856, -14.688], [1.684, 1.581, -14.706], [7.021, 1.521, -14.65], [4.539, 6.884, -14.606], [4.423, 4.196, -14.6], [1.671, 4.241, -14.518], [3.141, 2.727, -13.314], [3.128, 5.614, -13.281], [0.388, 0.299, -13.219], [4.438, 0.279, -12.771], [-0.012, 4.316, -12.725], [6.017, 5.348, -12.666], [5.334, 2.517, -12.575], [0.67, 6.379, -12.024], [2.372, 0.891, -12.082], [6.45, 8.027, -11.953], [-0.004, 2.247, -11.926], [2.121, 4.033, -11.782], [3.783, 6.531, -11.402], [6.246, 6.123, -10.081], [6.067, 1.854, -10.003], [1.927, 2.219, -9.785], [1.9, 5.759, -9.665], [4.123, 6.072, -8.406], [4.061, 2.025, -8.365], [7.958, 2.001, -8.221], [7.94, 5.993, -8.163], [4.052, 4.043, -7.072], [4.028, 0.022, -7.05], [8.018, 0.013, -6.935], [7.992, 3.979, -6.912], [5.997, 0.003, -5.679], [5.984, 4.011, -5.664], [2.035, -0.002, -5.705], [2.042, 4.014, -5.72], [6.018, 6.018, -4.14], [6.018, 2.006, -4.14], [2.006, 6.018, -4.14], [2.006, 2.006, -4.14], [0.0, 6.018, -2.588], [0.0, 2.006, -2.588], [4.012, 6.018, -2.588], [4.012, 2.006, -2.588], [0.0, 0.0, -1.294], [8.024, 4.012, -1.294], [4.012, 8.024, -1.294], [4.012, 4.012, -1.294], [6.018, 0.0, 0.0], [6.018, 4.012, 0.0], [2.006, 0.0, 0.0], [2.006, 4.012, 0.0], [6.018, 6.018, 1.552], [6.018, 2.006, 1.552], [2.006, 6.018, 1.552], [2.006, 2.006, 1.552], [0.0, 6.018, 3.104], [0.0, 2.006, 3.104], [4.012, 6.018, 3.104], [4.012, 2.006, 3.104], [0.0, 0.0, 4.398], [8.024, 4.012, 4.398], [4.012, 8.024, 4.398], [4.012, 4.012, 4.398], [6.009, 0.056, 5.76], [6.023, 3.972, 5.686], [2.013, 0.085, 5.704], [2.0, 4.064, 5.639], [5.907, 5.998, 7.2], [2.181, 2.143, 7.283], [1.98, 6.099, 7.223], [5.922, 2.102, 7.407], [0.16, 5.077, 8.81], [0.12, 1.378, 8.841], [3.852, 5.279, 8.848], [3.942, 0.848, 9.003], [3.777, 3.106, 9.415], [7.655, 7.304, 9.772], [6.035, 5.349, 9.854], [1.468, 3.299, 9.968], [6.044, 1.357, 10.064], [5.012, 7.294, 10.687], [3.368, 5.572, 11.049], [0.535, 5.377, 11.12], [0.58, 1.225, 11.17], [3.381, 0.897, 11.225], [1.768, 7.267, 11.644], [3.97, 3.273, 11.891], [6.414, 5.651, 12.185], [6.458, 0.874, 12.259], [1.032, 3.293, 12.43], [7.889, 7.287, 13.187], [5.116, 7.278, 13.238], [2.437, 4.653, 13.601], [2.428, 1.95, 13.655], [5.076, 4.612, 13.672], [5.068, 1.939, 13.678], [7.751, 4.629, 13.722], [7.758, 1.952, 13.758], [2.479, 7.311, 13.76], [1.116, 3.299, 15.643], [1.104, 0.601, 15.594], [1.094, 5.986, 15.575], [6.397, 3.299, 15.591], [6.433, 0.571, 15.614], [6.421, 6.016, 15.607], [3.709, 3.295, 15.592], [3.814, 0.604, 15.59], [3.804, 5.974, 15.574], [7.775, 1.959, 17.476], [7.79, 7.305, 17.462], [7.763, 4.629, 17.456], [5.095, 1.97, 17.473], [5.083, 7.292, 17.532], [5.082, 4.639, 17.504], [2.413, 1.94, 17.536], [2.443, 7.293, 17.477], [2.41, 4.641, 17.523], [6.431, 0.624, 19.343], [6.489, 5.949, 19.384], [6.428, 3.297, 19.376], [3.758, 0.655, 19.377], [3.738, 5.948, 19.42], [3.78, 3.291, 19.389], [1.076, 0.604, 19.41], [1.06, 5.967, 19.395], [1.09, 3.306, 19.409]]}, "structure_relaxed_in_r2scan": {"lattice_angstrom": [[8.024, 0.0, 0.0], [0.0, 8.024, 0.0], [0.699, -2.236, 36.085]], "species": ["Rh", "Rh", "Rh", "Rh", "Rh", "Rh", "Rh", "Rh", "Rh", "P", "P", "P", "P", "P", "Rh", "Rh", "Rh", "Rh", "Rh", "Rh", "Rh", "Rh", "In", "In", "In", "In", "P", "P", "P", "P", "Al", "Al", "Al", "Al", "P", "P", "P", "P", "In", "In", "In", "In", "P", "P", "P", "P", "Al", "Al", "Al", "Al", "P", "P", "P", "P", "In", "In", "In", "In", "P", "P", "P", "P", "Al", "Al", "Al", "Al", "P", "P", "P", "P", "In", "In", "In", "In", "P", "P", "P", "P", "Rh", "Al", "Rh", "Al", "Rh", "Al", "Rh", "Rh", "Rh", "Rh", "P", "Al", "P", "P", "P", "Rh", "Rh", "Rh", "Rh", "Rh", "Rh", "Rh", "Rh", "Rh", "Rh", "Rh", "Rh", "Rh", "Rh", "Rh", "Rh", "Rh", "Rh", "Rh", "Rh", "Rh", "Rh", "Rh", "Rh", "Rh", "Rh", "Rh", "Rh", "Rh", "Rh", "Rh", "Rh", "Rh", "Rh", "Rh", "Rh"], "cartesian_positions_angstrom": [[4.403, 1.482, -14.828], [7.095, 4.16, -14.785], [1.802, 6.919, -14.681], [7.162, 6.841, -14.642], [1.701, 1.547, -14.749], [7.046, 1.514, -14.646], [4.511, 6.89, -14.632], [4.442, 4.202, -14.614], [1.72, 4.228, -14.558], [3.131, 2.741, -13.344], [3.107, 5.661, -13.273], [0.405, 0.343, -13.194], [4.456, 0.273, -12.759], [0.01, 4.3, -12.703], [6.051, 5.328, -12.638], [5.297, 2.512, -12.556], [0.738, 6.39, -12.106], [2.404, 0.942, -12.098], [6.451, 8.009, -11.943], [-0.023, 2.244, -11.894], [2.143, 4.044, -11.787], [3.845, 6.521, -11.387], [6.254, 6.101, -10.058], [6.041, 1.836, -9.994], [1.921, 2.209, -9.788], [1.895, 5.824, -9.701], [4.108, 6.062, -8.409], [4.048, 2.022, -8.362], [7.948, 1.992, -8.228], [7.949, 5.986, -8.172], [4.048, 4.041, -7.075], [4.018, 0.015, -7.051], [8.007, 0.008, -6.936], [7.992, 3.966, -6.916], [5.987, 0.001, -5.675], [5.982, 4.014, -5.663], [2.024, -0.002, -5.7], [2.039, 4.013, -5.713], [6.018, 6.018, -4.14], [6.018, 2.006, -4.14], [2.006, 6.018, -4.14], [2.006, 2.006, -4.14], [0.0, 6.018, -2.588], [0.0, 2.006, -2.588], [4.012, 6.018, -2.588], [4.012, 2.006, -2.588], [0.0, 0.0, -1.294], [8.024, 4.012, -1.294], [4.012, 8.024, -1.294], [4.012, 4.012, -1.294], [6.018, 0.0, 0.0], [6.018, 4.012, 0.0], [2.006, 0.0, 0.0], [2.006, 4.012, 0.0], [6.018, 6.018, 1.552], [6.018, 2.006, 1.552], [2.006, 6.018, 1.552], [2.006, 2.006, 1.552], [0.0, 6.018, 3.104], [0.0, 2.006, 3.104], [4.012, 6.018, 3.104], [4.012, 2.006, 3.104], [0.0, 0.0, 4.398], [8.024, 4.012, 4.398], [4.012, 8.024, 4.398], [4.012, 4.012, 4.398], [6.001, 0.109, 5.782], [6.019, 4.007, 5.692], [2.018, 0.078, 5.726], [1.997, 4.056, 5.628], [5.886, 6.039, 7.191], [2.188, 2.14, 7.271], [2.006, 6.065, 7.203], [5.82, 2.167, 7.438], [0.132, 5.073, 8.765], [0.078, 1.44, 8.816], [3.879, 5.174, 8.772], [3.954, 0.718, 9.035], [3.778, 2.993, 9.374], [7.611, 7.318, 9.676], [5.979, 5.34, 9.854], [1.454, 3.311, 9.936], [6.038, 1.277, 10.093], [4.971, 7.232, 10.827], [3.233, 5.505, 10.904], [0.449, 5.4, 11.076], [0.553, 1.204, 11.124], [3.321, 0.86, 11.246], [1.701, 7.245, 11.664], [3.968, 3.285, 11.906], [6.394, 5.607, 12.222], [6.452, 0.883, 12.299], [1.045, 3.283, 12.419], [7.881, 7.278, 13.241], [5.147, 7.275, 13.327], [2.458, 4.666, 13.6], [2.455, 1.965, 13.689], [5.096, 4.601, 13.727], [5.095, 1.952, 13.711], [7.783, 4.618, 13.734], [7.803, 1.956, 13.764], [2.486, 7.314, 13.744], [1.13, 3.299, 15.654], [1.138, 0.605, 15.611], [1.133, 5.981, 15.593], [6.444, 3.291, 15.634], [6.473, 0.58, 15.624], [6.456, 6.008, 15.616], [3.755, 3.295, 15.638], [3.823, 0.606, 15.602], [3.809, 5.974, 15.583], [7.812, 1.95, 17.517], [7.813, 7.306, 17.505], [7.796, 4.637, 17.495], [5.125, 1.962, 17.516], [5.132, 7.298, 17.554], [5.125, 4.642, 17.522], [2.451, 1.943, 17.561], [2.474, 7.296, 17.52], [2.433, 4.636, 17.553], [6.468, 0.628, 19.415], [6.502, 5.944, 19.435], [6.47, 3.301, 19.439], [3.775, 0.644, 19.42], [3.785, 5.951, 19.438], [3.813, 3.305, 19.428], [1.104, 0.61, 19.444], [1.091, 5.962, 19.439], [1.114, 3.288, 19.455]]}}, {"contact_face": "(111)", "contact_strains_percent": [3.5, -0.5], "area_angstrom2": 96.6, "formula": "Al24In24P55Rh101", "electron_barrier_eV": 1.23, "hole_barrier_eV": 1.0, "interface_energy_J_per_m2": -0.97, "rough_electron_barriers_at_the_semiconductors_upper_and_lower_faces_from_the_field_in_its_middle_eV": [1.04, 1.42], "depth_of_the_deepest_atom_whose_bonding_differs_from_the_bulks_angstrom": 4.4, "k_mesh": [4, 2, 1], "largest_force_eV_per_angstrom": 0.107, "relaxation_settled": true, "thickest_mixed_layer_angstrom": 3.2, "contact_atoms": 101, "contact_atoms_over_3.6_angstrom_from_the_semiconductors": 45, "structure_from_the_learned_potential": {"lattice_angstrom": [[-8.024, 0.0, 0.0], [-4.012, -12.035, 0.0], [2.656, 3.54, 37.905]], "species": ["Rh", "Rh", "Rh", "Rh", "Rh", "Rh", "Rh", "Rh", "Rh", "Rh", "Rh", "Rh", "Rh", "Rh", "Rh", "P", "P", "P", "P", "P", "P", "Rh", "Rh", "P", "Rh", "Rh", "Rh", "Rh", "Rh", "Rh", "Rh", "Rh", "Rh", "In", "In", "In", "In", "Rh", "In", "In", "P", "P", "P", "P", "P", "P", "Al", "Al", "Al", "Al", "Al", "Al", "P", "P", "P", "P", "P", "P", "In", "In", "In", "In", "In", "In", "P", "P", "P", "P", "P", "P", "Al", "Al", "Al", "Al", "Al", "Al", "P", "P", "P", "P", "P", "P", "In", "In", "In", "In", "In", "In", "P", "P", "P", "P", "P", "P", "Al", "Al", "Al", "Al", "Al", "Al", "P", "P", "P", "P", "P", "P", "In", "In", "In", "In", "In", "In", "P", "P", "P", "P", "P", "P", "Rh", "Al", "Al", "Al", "Rh", "Al", "Al", "Al", "Rh", "Rh", "Rh", "Rh", "Rh", "Rh", "Rh", "Rh", "Rh", "Rh", "Rh", "Rh", "P", "P", "P", "P", "P", "P", "Rh", "Rh", "Rh", "Rh", "Rh", "Rh", "Rh", "Rh", "Rh", "Rh", "Rh", "Rh", "Rh", "Rh", "Rh", "Rh", "Rh", "Rh", "Rh", "Rh", "Rh", "Rh", "Rh", "Rh", "Rh", "Rh", "Rh", "Rh", "Rh", "Rh", "Rh", "Rh", "Rh", "Rh", "Rh", "Rh", "Rh", "Rh", "Rh", "Rh", "Rh", "Rh", "Rh", "Rh", "Rh", "Rh", "Rh", "Rh", "Rh", "Rh", "Rh", "Rh", "Rh", "Rh", "Rh", "Rh", "Rh", "Rh", "Rh", "Rh"], "cartesian_positions_angstrom": [[-6.507, -4.084, -14.715], [-10.516, -11.336, -14.691], [-2.508, -1.675, -14.634], [-2.473, -6.471, -14.629], [-6.457, -8.925, -14.576], [-9.134, -8.845, -14.606], [-7.804, -11.235, -14.654], [-7.841, -6.438, -14.635], [-5.162, -6.494, -14.596], [-7.85, -1.661, -14.567], [-9.183, -4.091, -14.564], [-5.213, -1.709, -14.581], [-3.839, -4.088, -14.571], [-5.137, -11.259, -14.456], [-3.828, -8.866, -14.409], [-3.892, -0.709, -12.976], [-10.085, -10.038, -12.926], [-3.845, -7.012, -12.764], [-7.746, -7.726, -12.762], [-8.158, -0.444, -12.612], [-4.734, -4.124, -12.49], [-1.364, -2.419, -12.369], [-6.516, -5.566, -12.4], [-8.39, -4.395, -12.387], [-6.599, -2.801, -12.294], [-2.614, -5.086, -12.247], [-7.939, -9.956, -12.208], [-4.021, -10.192, -11.923], [-5.66, -8.113, -11.956], [-5.952, -0.131, -11.963], [-9.933, -7.935, -11.968], [-6.188, -11.954, -11.749], [-3.966, -2.306, -11.447], [-6.1, -9.889, -9.949], [-9.943, -9.889, -9.977], [-6.002, -6.373, -9.915], [-10.036, -6.221, -9.893], [-3.97, -11.848, -9.777], [-1.964, -1.789, -9.753], [-6.02, -1.791, -9.783], [-8.014, -6.051, -8.34], [-4.026, -6.009, -8.326], [-4.017, -10.007, -8.286], [-4.004, -2.007, -8.218], [-8.03, -10.003, -8.267], [-8.002, -1.986, -8.206], [-8.018, -12.004, -6.978], [-4.008, -4.037, -6.995], [-4.015, -7.982, -7.012], [-8.035, -8.012, -6.98], [-8.006, -4.076, -7.013], [-4.002, -11.984, -6.975], [-10.044, -8.022, -5.691], [-1.99, -4.021, -5.707], [-6.015, -8.025, -5.696], [-6.013, -4.018, -5.697], [-10.021, -12.029, -5.682], [-6.012, -12.029, -5.686], [-10.03, -10.03, -4.14], [-2.006, -6.018, -4.14], [-6.018, -10.03, -4.14], [-6.018, -6.018, -4.14], [-6.018, -2.006, -4.14], [-2.006, -2.006, -4.14], [-8.024, -10.03, -2.588], [-8.024, -6.018, -2.588], [-4.012, -10.03, -2.588], [-4.012, -6.018, -2.588], [-4.012, -2.006, -2.588], [-8.024, -2.006, -2.588], [-8.024, -8.024, -1.294], [-8.024, -4.012, -1.294], [-4.012, -8.024, -1.294], [-4.012, -4.012, -1.294], [-8.024, -12.035, -1.294], [0.0, 0.0, -1.294], [-10.03, -8.024, 0.0], [-2.006, -4.012, 0.0], [-6.018, -8.024, 0.0], [-6.018, -4.012, 0.0], [-10.03, -12.035, 0.0], [-6.018, -12.035, 0.0], [-10.03, -10.03, 1.552], [-2.006, -6.018, 1.552], [-6.018, -10.03, 1.552], [-6.018, -6.018, 1.552], [-6.018, -2.006, 1.552], [-2.006, -2.006, 1.552], [-8.024, -10.03, 3.104], [-8.024, -6.018, 3.104], [-4.012, -10.03, 3.104], [-4.012, -6.018, 3.104], [-4.012, -2.006, 3.104], [-8.024, -2.006, 3.104], [-8.024, -8.024, 4.398], [-8.024, -4.012, 4.398], [-4.012, -8.024, 4.398], [-4.012, -4.012, 4.398], [-8.024, -12.035, 4.398], [0.0, 0.0, 4.398], [-10.023, -8.026, 5.709], [-2.01, -4.107, 5.678], [-6.019, -8.044, 5.701], [-6.019, -4.054, 5.702], [-10.022, -12.027, 5.711], [-6.025, -11.96, 5.676], [-1.993, -2.024, 7.049], [-6.108, -2.033, 7.201], [-9.93, -10.019, 7.301], [-6.04, -6.063, 7.291], [-5.99, -10.007, 7.331], [-2.062, -6.056, 7.335], [-3.935, -10.067, 8.761], [-8.049, -5.957, 8.799], [-3.91, -1.966, 8.797], [-4.064, -6.066, 8.896], [-7.96, -9.949, 8.933], [-8.293, -1.812, 8.952], [-6.158, -2.046, 9.862], [-4.422, -3.957, 10.046], [-3.949, -0.053, 10.169], [-7.972, -3.984, 10.149], [-2.074, -2.39, 10.318], [-7.954, -7.772, 10.337], [-11.809, -11.872, 10.337], [-3.886, -8.338, 10.341], [-3.956, -6.085, 11.359], [-7.906, -9.935, 11.431], [-5.958, -11.955, 11.644], [-9.769, -12.033, 11.791], [-5.841, -8.106, 11.851], [-9.979, -8.049, 11.886], [-6.287, -4.033, 11.947], [-7.85, -1.674, 12.123], [-3.847, -10.113, 12.188], [-7.856, -6.292, 12.313], [-3.683, -3.552, 12.376], [-9.07, -3.985, 12.375], [-5.407, -2.024, 12.623], [-2.18, -1.882, 12.63], [-2.175, -5.932, 12.762], [-5.614, -6.029, 12.856], [-6.141, -10.099, 12.871], [-9.611, -10.079, 12.893], [-3.852, -6.835, 14.278], [-7.867, -9.293, 14.351], [-6.483, -11.734, 14.495], [-3.839, -1.98, 14.509], [-9.217, -11.715, 14.541], [-6.535, -2.065, 14.586], [-5.177, -4.448, 14.554], [-11.859, -11.716, 14.567], [-1.12, -2.077, 14.602], [-9.186, -6.91, 14.624], [-6.561, -6.93, 14.681], [-7.823, -4.494, 14.644], [-5.122, -9.239, 14.644], [-10.616, -9.225, 14.663], [-2.48, -4.482, 14.652], [-9.19, -10.099, 16.759], [-3.854, -10.134, 16.776], [-6.521, -0.478, 16.749], [-6.534, -10.112, 16.739], [-1.16, -0.488, 16.739], [-7.841, -2.951, 16.811], [-3.839, -0.481, 16.722], [-2.494, -2.86, 16.785], [-9.177, -5.298, 16.782], [-5.181, -2.868, 16.78], [-3.847, -5.293, 16.718], [-10.533, -7.651, 16.773], [-6.502, -5.298, 16.8], [-5.182, -7.662, 16.778], [-7.876, -7.778, 16.807], [-10.527, -10.915, 18.926], [-5.198, -10.925, 18.92], [-7.86, -1.303, 18.918], [-7.86, -10.944, 18.908], [-2.492, -1.293, 18.928], [-9.189, -3.724, 18.967], [-5.185, -1.29, 18.905], [-3.823, -3.725, 18.917], [-2.498, -6.101, 18.948], [-6.499, -3.726, 18.966], [-5.167, -6.116, 18.964], [-3.848, -8.529, 18.947], [-7.858, -6.136, 18.963], [-6.514, -8.535, 18.932], [-9.215, -8.533, 18.967], [-11.876, -11.729, 21.07], [-6.502, -11.762, 21.106], [-1.163, -2.125, 21.116], [-9.214, -11.769, 21.094], [-3.84, -2.118, 21.057], [-2.488, -4.545, 21.159], [-6.51, -2.078, 21.093], [-5.139, -4.514, 21.094], [-3.816, -6.932, 21.106], [-7.837, -4.529, 21.159], [-6.505, -6.939, 21.085], [-5.19, -9.348, 21.118], [-9.198, -6.939, 21.148], [-7.863, -9.406, 21.074], [-10.527, -9.328, 21.154]]}, "structure_relaxed_in_r2scan": {"lattice_angstrom": [[-8.024, 0.0, 0.0], [-4.012, -12.035, 0.0], [2.672, 3.532, 37.922]], "species": ["Rh", "Rh", "Rh", "Rh", "Rh", "Rh", "Rh", "Rh", "Rh", "Rh", "Rh", "Rh", "Rh", "Rh", "Rh", "P", "P", "P", "P", "P", "P", "Rh", "Rh", "P", "Rh", "Rh", "Rh", "Rh", "Rh", "Rh", "Rh", "Rh", "Rh", "In", "In", "In", "In", "Rh", "In", "In", "P", "P", "P", "P", "P", "P", "Al", "Al", "Al", "Al", "Al", "Al", "P", "P", "P", "P", "P", "P", "In", "In", "In", "In", "In", "In", "P", "P", "P", "P", "P", "P", "Al", "Al", "Al", "Al", "Al", "Al", "P", "P", "P", "P", "P", "P", "In", "In", "In", "In", "In", "In", "P", "P", "P", "P", "P", "P", "Al", "Al", "Al", "Al", "Al", "Al", "P", "P", "P", "P", "P", "P", "In", "In", "In", "In", "In", "In", "P", "P", "P", "P", "P", "P", "Rh", "Al", "Al", "Al", "Rh", "Al", "Al", "Al", "Rh", "Rh", "Rh", "Rh", "Rh", "Rh", "Rh", "Rh", "Rh", "Rh", "Rh", "Rh", "P", "P", "P", "P", "P", "P", "Rh", "Rh", "Rh", "Rh", "Rh", "Rh", "Rh", "Rh", "Rh", "Rh", "Rh", "Rh", "Rh", "Rh", "Rh", "Rh", "Rh", "Rh", "Rh", "Rh", "Rh", "Rh", "Rh", "Rh", "Rh", "Rh", "Rh", "Rh", "Rh", "Rh", "Rh", "Rh", "Rh", "Rh", "Rh", "Rh", "Rh", "Rh", "Rh", "Rh", "Rh", "Rh", "Rh", "Rh", "Rh", "Rh", "Rh", "Rh", "Rh", "Rh", "Rh", "Rh", "Rh", "Rh", "Rh", "Rh", "Rh", "Rh", "Rh", "Rh"], "cartesian_positions_angstrom": [[-6.515, -4.1, -14.707], [-10.534, -11.342, -14.684], [-2.545, -1.69, -14.648], [-2.483, -6.497, -14.634], [-6.476, -8.944, -14.566], [-9.156, -8.874, -14.627], [-7.828, -11.294, -14.647], [-7.84, -6.468, -14.618], [-5.165, -6.522, -14.579], [-7.876, -1.696, -14.586], [-9.2, -4.11, -14.578], [-5.222, -1.728, -14.564], [-3.865, -4.092, -14.549], [-5.162, -11.286, -14.469], [-3.836, -8.888, -14.427], [-3.855, -0.721, -12.946], [-10.062, -10.059, -12.921], [-3.825, -7.029, -12.766], [-7.692, -7.711, -12.737], [-8.148, -0.486, -12.654], [-4.69, -4.074, -12.434], [-1.414, -2.439, -12.4], [-6.493, -5.556, -12.391], [-8.344, -4.352, -12.44], [-6.595, -2.812, -12.322], [-2.582, -5.106, -12.292], [-7.919, -9.944, -12.244], [-3.99, -10.195, -11.925], [-5.626, -8.117, -11.951], [-5.956, -0.144, -11.992], [-9.903, -7.942, -11.995], [-6.135, -11.933, -11.756], [-3.976, -2.251, -11.374], [-6.114, -9.868, -9.943], [-9.938, -9.878, -9.978], [-5.98, -6.39, -9.902], [-10.02, -6.206, -9.914], [-3.969, -11.758, -9.735], [-1.933, -1.741, -9.751], [-6.073, -1.758, -9.789], [-8.007, -6.048, -8.342], [-4.004, -6.001, -8.329], [-4.027, -9.991, -8.253], [-4.015, -2.011, -8.262], [-8.034, -9.994, -8.268], [-8.008, -2.002, -8.195], [-8.029, -12.015, -6.994], [-4.009, -4.025, -7.001], [-4.013, -7.963, -7.005], [-8.038, -8.006, -6.976], [-8.01, -4.08, -6.994], [-4.014, -11.981, -6.962], [-10.045, -8.022, -5.685], [-1.997, -4.019, -5.701], [-6.016, -8.023, -5.693], [-6.011, -4.017, -5.693], [-10.024, -12.032, -5.683], [-6.029, -12.033, -5.686], [-10.03, -10.03, -4.14], [-2.006, -6.018, -4.14], [-6.018, -10.03, -4.14], [-6.018, -6.018, -4.14], [-6.018, -2.006, -4.14], [-2.006, -2.006, -4.14], [-8.024, -10.03, -2.588], [-8.024, -6.018, -2.588], [-4.012, -10.03, -2.588], [-4.012, -6.018, -2.588], [-4.012, -2.006, -2.588], [-8.024, -2.006, -2.588], [-8.024, -8.024, -1.294], [-8.024, -4.012, -1.294], [-4.012, -8.024, -1.294], [-4.012, -4.012, -1.294], [-8.024, -12.035, -1.294], [0.0, 0.0, -1.294], [-10.03, -8.024, 0.0], [-2.006, -4.012, 0.0], [-6.018, -8.024, 0.0], [-6.018, -4.012, 0.0], [-10.03, -12.035, 0.0], [-6.018, -12.035, 0.0], [-10.03, -10.03, 1.552], [-2.006, -6.018, 1.552], [-6.018, -10.03, 1.552], [-6.018, -6.018, 1.552], [-6.018, -2.006, 1.552], [-2.006, -2.006, 1.552], [-8.024, -10.03, 3.104], [-8.024, -6.018, 3.104], [-4.012, -10.03, 3.104], [-4.012, -6.018, 3.104], [-4.012, -2.006, 3.104], [-8.024, -2.006, 3.104], [-8.024, -8.024, 4.398], [-8.024, -4.012, 4.398], [-4.012, -8.024, 4.398], [-4.012, -4.012, 4.398], [-8.024, -12.035, 4.398], [0.0, 0.0, 4.398], [-10.023, -8.015, 5.714], [-2.014, -4.092, 5.686], [-6.019, -8.034, 5.704], [-6.019, -4.048, 5.71], [-10.021, -12.016, 5.718], [-6.028, -11.947, 5.67], [-2.014, -1.999, 7.041], [-6.088, -2.019, 7.2], [-9.932, -10.005, 7.296], [-6.038, -6.061, 7.293], [-6.002, -9.998, 7.324], [-2.058, -6.046, 7.336], [-3.943, -10.061, 8.741], [-8.044, -5.952, 8.807], [-3.892, -1.966, 8.834], [-4.063, -6.046, 8.905], [-7.962, -9.942, 8.935], [-8.343, -1.825, 8.959], [-6.19, -2.031, 9.824], [-4.48, -3.964, 10.072], [-3.994, -0.034, 10.17], [-7.948, -3.991, 10.153], [-2.077, -2.43, 10.351], [-7.94, -7.78, 10.318], [-11.791, -11.846, 10.318], [-3.899, -8.317, 10.3], [-3.93, -6.09, 11.381], [-7.9, -9.934, 11.458], [-5.942, -11.954, 11.605], [-9.804, -12.016, 11.805], [-5.84, -8.086, 11.836], [-9.964, -8.037, 11.848], [-6.328, -4.004, 11.999], [-7.858, -1.667, 12.14], [-3.844, -10.086, 12.186], [-7.849, -6.295, 12.363], [-3.699, -3.533, 12.383], [-9.086, -3.974, 12.369], [-5.382, -1.999, 12.626], [-2.208, -1.846, 12.666], [-2.153, -5.938, 12.769], [-5.593, -6.01, 12.854], [-6.115, -10.101, 12.843], [-9.626, -10.062, 12.884], [-3.84, -6.829, 14.321], [-7.857, -9.28, 14.398], [-6.49, -11.731, 14.457], [-3.837, -1.999, 14.57], [-9.197, -11.686, 14.539], [-6.523, -2.055, 14.566], [-5.152, -4.454, 14.582], [-11.852, -11.693, 14.542], [-1.099, -2.068, 14.595], [-9.18, -6.907, 14.625], [-6.539, -6.914, 14.672], [-7.811, -4.499, 14.618], [-5.123, -9.237, 14.633], [-10.613, -9.219, 14.664], [-2.47, -4.479, 14.643], [-9.187, -10.111, 16.766], [-3.843, -10.152, 16.785], [-6.511, -0.49, 16.754], [-6.52, -10.123, 16.751], [-1.158, -0.488, 16.752], [-7.834, -2.948, 16.805], [-3.826, -0.475, 16.754], [-2.482, -2.858, 16.796], [-9.171, -5.304, 16.808], [-5.172, -2.859, 16.784], [-3.83, -5.294, 16.753], [-10.523, -7.675, 16.792], [-6.501, -5.312, 16.801], [-5.178, -7.677, 16.786], [-7.866, -7.772, 16.798], [-10.527, -10.934, 18.936], [-5.196, -10.946, 18.918], [-7.853, -1.324, 18.931], [-7.86, -10.939, 18.913], [-2.487, -1.31, 18.946], [-9.18, -3.737, 18.971], [-5.177, -1.295, 18.917], [-3.823, -3.738, 18.925], [-2.498, -6.12, 18.962], [-6.492, -3.718, 18.969], [-5.159, -6.118, 18.96], [-3.844, -8.553, 18.943], [-7.851, -6.139, 18.966], [-6.515, -8.528, 18.938], [-9.203, -8.535, 18.97], [-11.891, -11.755, 21.088], [-6.519, -11.776, 21.107], [-1.158, -2.142, 21.11], [-9.213, -11.789, 21.095], [-3.835, -2.145, 21.08], [-2.495, -4.558, 21.161], [-6.504, -2.114, 21.098], [-5.145, -4.545, 21.104], [-3.835, -6.968, 21.107], [-7.837, -4.546, 21.147], [-6.51, -6.965, 21.091], [-5.194, -9.373, 21.096], [-9.195, -6.948, 21.146], [-7.856, -9.402, 21.093], [-10.535, -9.35, 21.141]]}}], "notes_on_the_results": {"notes": ["in cells 1, 2 and 3 the two interfaces together are rich in the semiconductor's anions, as the search could choose among a face's endings and add atoms; a real contact with fewer to draw on could have another barrier", "in all of its cells the two crystals have mixed, so the interface isn't abrupt: the barrier there is that of the mixed layer found, and not of the contact's own crystal and face, and the interface energy includes the heat of that reaction, as far as this thin cell and short search let it go", "the search could add or remove atoms at the chemical potentials given, as if from a reservoir, and the interface energy includes what that gained; had the two crystals been their only source, with pure elements left over or the alloy's proportions shifted, the same cells would give −0.76 J/m², or less if those elements reacted in turn", "along (001) this ordered alloy is a stack of pure planes, and the search tried only three of each face's four endings, so which parent compound's layer meets the contact, and a surplus of up to a plane, may come from that limit or from only a slight preference"]}, "run_times": ["structure search with the learned potential PET-MAD, 6 runs (124 to 204 atoms): 650 to 1,400 s each on 16 vCPUs (AMD EPYC).", "r²SCAN relaxation in our DFT code, 3 runs (124 to 204 atoms): 174 to 297 s each on 16 vCPUs (Intel Xeon).", "r²SCAN single point in our DFT code (124 atoms): 816 s on 16 vCPUs (Intel Xeon).", "r²SCAN single point in our DFT code (129 atoms): 592 s on 16 vCPUs (Intel Xeon).", "r²SCAN single point in our DFT code (204 atoms): 185 s on 60 vCPUs (AMD EPYC)."]}